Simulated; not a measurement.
{"formula": "Ca2IrCu3Sn4", "space_group": "P-4m2", "property": "electric field gradients and quadrupole couplings", "method": {"name": "r²SCAN", "program": "dft", "known_error": "These runs use's own PAW data, which differ from the ground state's."}, "notes": ["The gradients are for atoms at rest. Vzz is the tensor's principal value of largest size. A coupling is the size of eQVzz/h, for the isotope's tabulated quadrupole moment Q (Stone, IAEA, INDC(NDS)-0833, 2021). A site's number counts its element's sites in the structure's order.", "Spin–orbit coupling is left out, which can move the gradients at and beside Ir and Sn. In our tests it moved some heavy elements' by next to nothing, and Bi's in Bi₂Se₃ by over half."], "structure": {"cell": {"a": 4.438, "c": 10.749}, "sites": [["Ca", "2g", 0, 0.5, 0.2407], ["Ir", "1a", 0, 0, 0], ["Cu", "1b", 0.5, 0.5, 0], ["Cu", "2g", 0, 0.5, 0.6356], ["Sn", "1c", 0.5, 0.5, 0.5], ["Sn", "1d", 0, 0, 0.5], ["Sn", "2g", 0, 0.5, 0.8708]], "relaxed_in": "r²SCAN", "starting_structure": "a calculated one from the Alexandria database"}, "values": {"sites": {"Ca": {"Vzz_1e21_V_per_m2": -0.52, "asymmetry": 0.21, "isotope": "43Ca", "quadrupole_coupling_size_MHz": 0.514, "highest_NQR_line_MHz": 0.11}, "Ir": {"Vzz_1e21_V_per_m2": -6.3, "asymmetry": 0.0, "Vzz_axis": "along c", "isotope": "191Ir", "quadrupole_coupling_size_MHz": 124, "highest_NQR_line_MHz": 62.2}, "Cu1": {"Vzz_1e21_V_per_m2": 2.39, "asymmetry": 0.0, "isotope": "63Cu", "quadrupole_coupling_size_MHz": 12.7, "highest_NQR_line_MHz": 6.35}, "Cu2": {"Vzz_1e21_V_per_m2": -0.75, "asymmetry": 0.05, "isotope": "63Cu", "quadrupole_coupling_size_MHz": 3.97, "highest_NQR_line_MHz": 1.99}, "Sn1": {"Vzz_1e21_V_per_m2": -14.6, "asymmetry": 0.0}, "Sn2": {"Vzz_1e21_V_per_m2": -15.1, "asymmetry": 0.0}, "Sn3": {"Vzz_1e21_V_per_m2": 8.14, "asymmetry": 0.61}}}, "ground_state": {"method": "r²SCAN", "program": "dft", "energy_above_hull_meV_per_atom": 88, "magnetic_order": "none"}, "notes_on_the_results": {"notes": ["By Löwdin's projections in the DFT code, Ir's d orbitals hold 8.26 electrons, and dxy + dx²−y² − (dxz + dyz)/2 − dz² is −0.11, with z along the axis of Vzz. These counts move charge from anions to cations, so they compare only between sites with like neighbours, and to about 0.03 electron. A positive imbalance makes Vzz more positive, but uneven p orbitals, which aren't counted, often outweigh it.", "The gradient at Ir is less sure than the known error says.", "At Ca, Cu1, Cu2, Sn1, Sn2 and Sn3, a coarser mesh of k-points may change the gradient by up to a quarter, or by 0.04 × 10²¹ V/m² where it is small."]}, "run_times": {"this_property": ["r²SCAN single point with electric field gradients (10 atoms, 1,960 k-points): 4.8 min on 4 vCPUs (Intel Xeon).", "r²SCAN single point with electric field gradients on a coarser k-mesh as a check (10 atoms, 864 k-points): 66 s on 4 vCPUs (Intel Xeon).", "r²SCAN single point (10 atoms, 384 k-points): 56 s on 4 vCPUs (Intel Xeon).", "Together these used 27 vCPU-minutes."]}}